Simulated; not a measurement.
{"formula": "Y3Al5O12", "space_group": "Ia-3d", "property": "sound speeds, the Debye temperature, and rough estimates of the thermal conductivity", "method": {"name": "Christoffel's equation for sound, starting from the crystal as relaxed in revPBE", "program": "dft", "run_in": "revPBE", "by_quantity": ["Debye temperature, longitudinal speed of sound, transverse speed of sound: revPBE, from the elastic constants"], "in_general": "The elastic constants, from strained cells in the ground state's own method, give the speeds and the Debye temperature. Cahill's model gives the conductivity of a glass, and Slack's formula a rough one for the crystal, with no scattering calculated and the anharmonicity guessed from Poisson's ratio. In our test on 51 measured crystals, with r²SCAN's elastic constants, Slack's was typically off by a factor of 2.6, either way. The ground state's own program gives the stresses. Our own scripts fit the elastic constants to them, and apply the published formulas."}, "structure": {"cell": {"a": 12.184}, "sites": [["Y", "24c", 0.125, 0, 0.25], ["Al", "16a", 0, 0, 0], ["Al", "24d", 0.375, 0, 0.25], ["O", "96h", 0.0301, 0.05, 0.6494]], "relaxed_in": "revPBE", "starting_structure": "a measured one from the Crystallography Open Database"}, "values": {"longitudinal_sound_speed_of_a_polycrystal_in_km/s": 8.18, "shear_sound_speed_of_a_polycrystal_in_km/s": 4.76, "Debye_mean_of_the_sound_speeds_in_km/s": 5.28, "highest_sound_speed_in_any_direction_in_km/s": 8.24, "lowest_sound_speed_in_any_direction_in_km/s": 4.65, "acoustic_impedance_of_a_polycrystal_in_MRayl": 35.7, "Debye_temperature_from_the_elastic_constants_in_K": 701, "least_lattice_thermal_conductivity_at_300_K_by_Cahill's_model_in_W/(m_K)": 1.45, "lattice_thermal_conductivity_at_300_K_by_Slack's_formula_in_W/(m_K)": 6.1}, "notes_on_the_results": {"notes": ["Sound, from the elastic constants by the DFT code's revPBE: in a polycrystal 8.18 km/s lengthwise and 4.76 in shear, from a bulk modulus of 160 GPa, a shear modulus of 98.9 GPa and a density of 4.36 g/cm³. Its acoustic impedance is 35.7 MRayl.", "The three waves' speeds in km/s are 8.09, 4.84 and 4.84 along a. Over all directions they range from 4.65 to 8.24.", "Debye temperature: 701 K, from a mean speed of 5.28 km/s, which is over the single crystal's directions and weights the slowest waves most.", "Cahill's model gives 1.45 W/(m K) at 300 K for the conductivity that its lattice would have as a glass, which is roughly the least that it could have.", "Slack's formula gives 6.1 W/(m K) at 300 K, for 80 atoms in the primitive cell and a Grüneisen parameter of 1.47, which is only guessed from Poisson's ratio, 0.24. No scattering of phonons was calculated."]}, "run_times": {"this_calculation": ["revPBE relaxation in a fixed cell for the elastic constants, 2 runs (80 atoms, 3×3×3 k-mesh, 5 steps): 26 to 57 s each on 16 vCPUs (AMD EPYC)."]}}